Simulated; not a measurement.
{"formula": "Nb3Mo2Mn", "space_group": "Cmmm", "property": "magnetic ground state among collinear orders", "method": {"name": "r²SCAN", "program": "dft", "known_error": "On metals of V to Ni other than oxides and halides in our tests, it told rightly whether a magnet has a net moment or is an antiferromagnet in 82 of 96, made strong magnets' net moments 14% too large on average, and gave moments to 13 of 22 that have no magnetic order. Its competing phases and elements may have used any of our builds. Put on one zero, their energies agreed within 0.13 meV per atom in nine of ten, but about one magnetic run in fifty ended in another state."}, "notes": ["The moments are spins alone, and a site's is that within a sphere whose radius is about 0.4 of its atom's shortest bond.", "A label such as Nb1 counts that element's sites, in the structure's order.", "Plain r²SCAN's moments in the antiferromagnetic metals that we tested were about right where the measured ones are large, but 1 to 2 μB too high where those are about 2 μB or less. Plain r²SCAN also gives moments, small or large, to many metals that have no magnetic order."], "caution": "Some of these results are doubtful; see the notes after them.", "structure": {"cell": {"a": 4.526, "b": 13.578, "c": 6.394}, "sites": [["Nb", "4k", 0, 0, 0.2481], ["Nb", "8n", 0, 0.3337, 0.2473], ["Mo", "2b", 0.5, 0, 0], ["Mo", "2c", 0.5, 0, 0.5], ["Mo", "4i", 0, 0.1671, 0], ["Mn", "4j", 0, 0.1688, 0.5]], "relaxed_in": "r²SCAN", "starting_structure": "a calculated one from the Alexandria database"}, "values": {"magnetic_order": "antiferromagnetic", "kind_of_order_is_decided_in_this_method": true, "net_moment_μB_per_formula_unit": 0.0, "site_moments_μB": {"Nb1": [0.31, -0.31], "Nb2": [0.38, -0.38], "Mo2": [0.25, -0.25], "Mn": [2.95, -2.95]}, "list_of_orders": [{"order": "the ground state's order (spins opposed in none of the Mn–Mn pairs at 3.14 Å, none at 4.61 Å and all at 6.38 Å)", "energy_meV_per_magnetic_atom": -30}, {"order": "spins opposed in none of the Mn–Mn pairs at 3.14 Å, all at 4.61 Å and none at 6.38 Å", "energy_meV_per_magnetic_atom": -3.9}, {"order": "parallel spins", "energy_meV_per_magnetic_atom": 0}, {"order": "spins opposed in none of the Mn–Mn pairs at 3.14 Å, all at 4.61 Å and all at 6.38 Å", "energy_meV_per_magnetic_atom": 35}, {"order": "spins opposed in all of the Mn–Mn pairs at 3.14 Å, none at 4.61 Å and none at 6.38 Å", "energy_meV_per_magnetic_atom": 117}]}, "ground_state": {"method": "r²SCAN", "program": "dft", "energy_above_hull_meV_per_atom": 57}, "notes_on_the_results": {"notes": ["By their coarse meshes of k-points, the list's energies can be several meV off.", "Spins are parallel out to 4.58 Å, and opposed in all of the Mn–Mn pairs at 6.39 Å and in none at 6.44 Å. The spins form alternating (001) layers, 6.4 Å apart.", "This is the lowest state found from 14 collinear starts. The list's distances and energies, per Mn, are from rougher runs with fewer k-points, on the structure relaxed from parallel spins. With the two compared states relaxed and with the full k-points, this state lies 30 meV per Mn below parallel spins. The list leaves out further states, from +37 up."]}}